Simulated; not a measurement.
{"material": "YSn₃ on GaN(0001)", "family": "contacts to nitride semiconductors", "design": {"semiconductor": "GaN", "face": "(0001)", "contact": "YSn3"}, "name": "YSn₃ on GaN(0001)", "semiconductor": "GaN", "semiconductor_face": "(0001)", "contact": "YSn3", "contact_structure": "relaxed from COD 4343790", "contact_space_group": "Pm-3m", "spin": "none, so any magnetic order is left out", "terminating_element": null, "segregated_element": null, "method": "Periodic cells of alternating semiconductor and contact, each with two interfaces and its own orientation of the contact, which takes the strain. The learned potential PET-MAD chose each cell's endings and arrangement. Our DFT code then relaxed all but the semiconductor's middle in r²SCAN (PAW, 480 eV). A barrier joins r²SCAN's Fermi level to the bulk's HSE06 band edges through the electrostatic potential in that middle, with spin–orbit coupling in the valence edge. It is the named face's, and the interface energy is the mean of that face's and the opposite one's. The interface energy is against the bulk semiconductor and the strained contact, whose strain energy is the learned potential's, at the chemical potentials given, and against the pure element for any added atoms. A relaxation has settled once its forces are under 0.12 eV/Å and the next step promises under 0.03 eV, or once they are under 0.35 eV/Å and two steps have gained under 0.03 eV.", "check_against_measurements": {"summary": "This method failed its comparison with measurements on such contacts. Against published electron barriers of 13 contacts on GaN and AlN, it was 1.16 eV off (root mean square), though studies of n-type and p-type layers differ by more than that among themselves. Within one study, the difference between two contacts was 1.00 eV off, which is worse than the 0.42 eV of predicting none. AlGaN₂, BN, most compounds and interface energies are unchecked. That comparison came before the search was made to favour stoichiometric faces, and a rerun of most of its cases was still worse than predicting none. The calculated gaps of GaN and AlN are 3.15 and 5.61 eV, against a measured 3.43 (Liu et al., MRS Proceedings) and 6.02 (Physical Review B 82, 075208, 2010). So these values are this method's, and aren't known to be a real contact's.", "properties": {}}, "notes": ["with one cell, the barrier is that of the arrangement found, and another search could give a different one", "on this polar face the barrier is rough, as the potential's slope in the semiconductor's middle is followed in a straight line to the face", "every interface is clean and at 0 K; the search lets the outer 3 to 4 Å of each crystal mix, which for a reactive metal can take up most or all of the contact, as that may be only 11 Å thick", "the search is short and can miss the lowest arrangement, and the barriers have no image lowering or band bending", "the k-mesh is shifted to leave out the zone's centre, so states at a band's very edge aren't sampled; a negative barrier means that the Fermi level lies in the band, and its size is rough", "VASP supplied the band edges' small steps from the k-mesh to the true extrema, and the spin–orbit shift", "the search could add or remove outer atoms, so the element that meets the contact needn't be the one that usually ends this face"], "electron_barrier_eV": 1.24, "hole_barrier_eV": 1.91, "hse06_band_gap_eV": 3.15, "interface_energy_J_per_m2": 0.39, "values_are": "means over the cells", "cells_without_a_result": 0, "barrier_standard_error_eV": 0.27, "barrier_standard_error_is": "from the 0.27 eV by which such a contact's cells usually scatter", "chemical_potentials_against_the_elements_eV": {"Ga": -0.65, "N": -0.65, "Y": -1.0, "Sn": -0.33}, "cells": [{"contact_face": "(111)", "contact_strains_percent": [-4.0, -4.0], "area_angstrom2": 35.2, "formula": "Ga32N34Sn14Y8", "electron_barrier_eV": 1.24, "hole_barrier_eV": 1.91, "interface_energy_J_per_m2": 0.39, "rough_electron_barrier_at_the_opposite_face_eV": 0.09, "k_mesh": [6, 6, 1], "largest_force_eV_per_angstrom": 0.097, "relaxation_settled": true, "thickest_mixed_layer_angstrom": 0.0, "contact_atoms": 22, "contact_atoms_over_3.6_angstrom_from_the_semiconductors": 15, "structure_from_the_learned_potential": {"lattice_angstrom": [[6.377, 0.0, 0.0], [-3.188, 5.523, 0.0], [1.107, -1.643, 37.681]], "species": ["Sn", "Sn", "Sn", "Y", "Y", "Sn", "Sn", "Sn", "Y", "Y", "N", "N", "N", "N", "Ga", "Ga", "Ga", "Ga", "N", "N", "N", "N", "Ga", "Ga", "Ga", "Ga", "N", "N", "N", "N", "Ga", "Ga", "Ga", "Ga", "N", "N", "N", "N", "Ga", "Ga", "Ga", "Ga", "N", "N", "N", "N", "Ga", "Ga", "Ga", "Ga", "N", "N", "N", "N", "Ga", "Ga", "Ga", "Ga", "N", "N", "N", "N", "Ga", "Ga", "Ga", "Ga", "Ga", "N", "N", "Ga", "N", "N", "Ga", "Ga", "Y", "N", "N", "Sn", "Sn", "Y", "Sn", "Y", "Sn", "Sn", "Sn", "Y", "Sn", "Sn"], "cartesian_positions_angstrom": [[2.111, 0.621, -18.24], [5.394, 0.655, -18.023], [0.535, 3.223, -17.937], [3.73, 3.381, -17.958], [0.392, 5.289, -15.68], [2.168, 2.535, -15.137], [-2.691, 5.061, -15.1], [-1.538, 2.72, -12.982], [1.739, 4.512, -12.595], [1.684, 0.869, -12.452], [1.608, 2.771, -10.85], [3.187, 5.508, -10.85], [0.019, 5.513, -10.825], [-1.592, 2.765, -10.7], [-0.014, 1.852, -10.094], [3.221, 1.861, -10.065], [-1.593, 4.57, -10.064], [1.581, 4.612, -9.918], [0.009, 1.839, -8.144], [3.188, 1.84, -8.127], [-1.591, 4.607, -8.126], [1.596, 4.604, -8.052], [-1.587, 2.761, -7.466], [1.596, 2.74, -7.444], [0.022, 0.014, -7.444], [3.172, 0.013, -7.438], [0.004, 0.003, -5.514], [4.785, 2.761, -5.527], [-0.001, 5.525, -5.511], [1.595, 2.759, -5.514], [1.596, 4.603, -4.86], [3.192, 1.844, -4.857], [-1.593, 4.6, -4.857], [0.0, 1.843, -4.856], [1.594, 4.602, -2.917], [3.188, 1.841, -2.917], [-1.594, 4.602, -2.917], [0.0, 1.841, -2.917], [0.0, 0.0, -2.277], [4.783, 2.761, -2.277], [0.0, 5.522, -2.277], [1.594, 2.761, -2.277], [0.0, 0.0, -0.32], [4.783, 2.761, -0.32], [0.0, 5.522, -0.32], [1.594, 2.761, -0.32], [1.594, 4.602, 0.32], [3.188, 1.841, 0.32], [-1.594, 4.602, 0.32], [0.0, 1.841, 0.32], [1.594, 4.602, 2.277], [3.188, 1.841, 2.277], [-1.594, 4.602, 2.277], [0.0, 1.841, 2.277], [0.0, 0.0, 2.917], [4.783, 2.761, 2.917], [0.0, 5.522, 2.917], [1.594, 2.761, 2.917], [-0.001, 0.0, 4.882], [4.781, 2.761, 4.884], [0.0, 5.522, 4.881], [1.592, 2.759, 4.879], [1.594, 4.598, 5.502], [3.184, 1.84, 5.497], [-1.594, 4.604, 5.496], [0.0, 1.841, 5.498], [1.589, 2.782, 8.137], [1.594, 4.598, 7.459], [-1.595, 4.609, 7.468], [4.775, 2.78, 8.064], [3.182, 1.845, 7.476], [-0.006, 1.847, 7.479], [0.009, 5.523, 8.092], [3.18, 5.525, 8.091], [1.617, 0.978, 11.112], [3.234, -0.004, 10.016], [0.001, -0.002, 10.016], [3.182, 3.58, 10.772], [0.086, 3.582, 10.785], [4.806, 0.988, 11.207], [-1.575, 3.751, 13.67], [1.605, 3.712, 14.264], [3.183, 0.936, 13.985], [0.056, 0.913, 13.962], [4.791, -0.017, 16.928], [1.581, 0.071, 16.739], [-0.052, 2.773, 16.854], [3.251, 2.765, 16.906]]}, "structure_relaxed_in_r2scan": {"lattice_angstrom": [[6.377, 0.0, 0.0], [-3.188, 5.523, 0.0], [-0.21, -1.869, 38.051]], "species": ["Sn", "Sn", "Sn", "Y", "Y", "Sn", "Sn", "Sn", "Y", "Y", "N", "N", "N", "N", "Ga", "Ga", "Ga", "Ga", "N", "N", "N", "N", "Ga", "Ga", "Ga", "Ga", "N", "N", "N", "N", "Ga", "Ga", "Ga", "Ga", "N", "N", "N", "N", "Ga", "Ga", "Ga", "Ga", "N", "N", "N", "N", "Ga", "Ga", "Ga", "Ga", "N", "N", "N", "N", "Ga", "Ga", "Ga", "Ga", "N", "N", "N", "N", "Ga", "Ga", "Ga", "Ga", "Ga", "N", "N", "Ga", "N", "N", "Ga", "Ga", "Y", "N", "N", "Sn", "Sn", "Y", "Sn", "Y", "Sn", "Sn", "Sn", "Y", "Sn", "Sn"], "cartesian_positions_angstrom": [[2.262, 0.434, -18.448], [5.582, 0.574, -18.019], [0.707, 3.175, -18.418], [3.77, 3.181, -17.72], [0.468, 4.969, -15.825], [2.428, 2.257, -15.023], [-2.571, 4.94, -15.04], [-1.444, 2.712, -13.032], [1.797, 4.427, -12.638], [1.659, 0.828, -12.494], [1.603, 2.764, -10.802], [3.178, 5.497, -10.793], [0.004, 5.513, -10.778], [-1.594, 2.768, -10.679], [-0.02, 1.846, -10.098], [3.216, 1.853, -10.077], [-1.596, 4.57, -10.058], [1.569, 4.613, -9.941], [0.009, 1.832, -8.119], [3.188, 1.836, -8.105], [-1.592, 4.604, -8.095], [1.594, 4.599, -8.048], [-1.588, 2.755, -7.476], [1.596, 2.738, -7.453], [0.016, 0.007, -7.45], [3.174, 0.008, -7.445], [-0.001, 0.0, -5.503], [4.782, 2.76, -5.517], [-0.003, 5.524, -5.5], [1.593, 2.759, -5.505], [1.592, 4.602, -4.868], [3.19, 1.843, -4.866], [-1.596, 4.598, -4.866], [-0.004, 1.842, -4.866], [1.594, 4.602, -2.917], [3.188, 1.841, -2.917], [-1.594, 4.602, -2.917], [0.0, 1.841, -2.917], [0.0, 0.0, -2.277], [4.783, 2.761, -2.277], [0.0, 5.522, -2.277], [1.594, 2.761, -2.277], [0.0, 0.0, -0.32], [4.783, 2.761, -0.32], [0.0, 5.522, -0.32], [1.594, 2.761, -0.32], [1.594, 4.602, 0.32], [3.188, 1.841, 0.32], [-1.594, 4.602, 0.32], [0.0, 1.841, 0.32], [1.594, 4.602, 2.277], [3.188, 1.841, 2.277], [-1.594, 4.602, 2.277], [0.0, 1.841, 2.277], [0.0, 0.0, 2.917], [4.783, 2.761, 2.917], [0.0, 5.522, 2.917], [1.594, 2.761, 2.917], [-0.014, 0.002, 4.864], [4.786, 2.764, 4.864], [-0.011, 5.527, 4.866], [1.597, 2.762, 4.861], [1.58, 4.599, 5.511], [3.192, 1.849, 5.515], [-1.609, 4.604, 5.509], [0.005, 1.845, 5.513], [1.613, 2.772, 8.172], [1.562, 4.599, 7.456], [-1.626, 4.61, 7.452], [4.809, 2.779, 8.153], [3.211, 1.86, 7.467], [0.02, 1.847, 7.458], [-0.031, 5.539, 8.083], [3.15, 5.529, 8.094], [1.375, 1.046, 11.08], [2.993, 0.035, 10.007], [-0.238, 0.043, 10.015], [2.769, 3.674, 10.882], [-0.374, 3.617, 10.71], [4.551, 1.069, 11.176], [-1.667, 3.442, 13.963], [1.499, 3.546, 14.508], [3.059, 0.744, 13.991], [-0.104, 0.707, 13.904], [4.51, -0.107, 17.267], [1.401, -0.024, 16.641], [-0.444, 2.592, 16.928], [2.859, 2.677, 17.323]]}}], "notes_on_the_results": {"known_limit": "This design's search didn't favour stoichiometric faces.", "notes": ["the chemical potentials given are in the middle of the range that the two crystals allow; the search could add or remove atoms at those, as if from a reservoir, and the interface energy includes what that gained; had the two crystals been their only source, with pure elements left over, the same cells would give about 1.4 J/m², or less if those elements reacted in turn"]}, "run_times": ["structure search with the learned potential PET-MAD (88 atoms): 483 s on 16 vCPUs (AMD EPYC).", "r²SCAN relaxation in our DFT code (88 atoms): 122 s on 16 vCPUs (AMD EPYC).", "r²SCAN single point in our DFT code (88 atoms): 382 s on 16 vCPUs (AMD EPYC)."]}